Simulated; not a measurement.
{"material": "amorphous SiO₂/largely crystalline HfO₂ with an oxide layer of 50% Ga and 50% Gd", "family": "dipole layers between amorphous silica and largely crystalline hafnia", "design": {"dopant": "Ga", "codopant": "Gd", "share": 50}, "added_cations_1e14_per_cm2": {"Ga": 3.63, "Gd": 3.63}, "method": "Learned potentials made this structure. NEP89 quenched the two films, and PET-MAD relaxed them, and then, with every mass set to 25 u, melted the middle of the stack at 5000 K, held it at 3200 K for 4.5 ps, cooled it to 1400 K in 9 ps and then to 100 K, and relaxed it. r²SCAN in VASP at 420 eV (PAW, Γ point, dipole correction) then relaxed it for up to 12 steps, towards 0.12 eV/Å. Atoms tagged 0 stayed where the potentials put them, and those tagged 2 moved as one body. A threshold shift is the vacuum step of a blank, which is the same stack with a layer of HfO₂, less this stack's. The learned potential is poor for open 4f shells, so it melted Y in place of Gd, and only the DFT relaxation tells the two apart. There Gd is trivalent, with its 4f electrons held in the core, so their levels are left out of the gap. Our DFT code has no PAW file of Eu, Gd or Yb with 4f in the core, so VASP calculated these cells. The undoped ones are our DFT code's.", "check_against_measurements": "This method missed its check: for six elements, differences between mean shifts were 0.32 V off, where 0.25 was allowed and predicting no change gives 0.44. That supports a large change's direction, and not its size. The other quantities are unchecked. No measured shift was compared for Ga. Measured with Gd alone, in other stacks: about −0.35 V from a cap of unknown dose, though +0.11 V without the gate's silicon overlayer (Caraveo-Frescas et al., Applied Physics Letters, 2012).", "limits": "There is no silicon channel, gate metal or fixed charge, and the layer was put at the interface by hand. The potentials have no explicit long-range electrostatics. PET-MAD's energies favour large dipoles more than r²SCAN's do, so it probably exaggerates differences between layers. The slab's free faces can set its gap. The melt's height is fixed by an assumed volume for each oxide, which the added thickness mostly repeats.", "note": "This is one small glass. Its step scatters from glass to glass by 0.6 to 1.2 V, depending on the layer, so only the mean of many is a prediction. A state's shares are of its weight inside VASP's PAW spheres, and another division would give other shares.", "zero_of_the_shifts": "The blank only adds HfO₂ to HfO₂, which should shift nothing, yet its vacuum step lies 0.26 ± 0.05 V from that of the stack with no layer, for an unknown cause. So the zero of these shifts is unsure by about that much, and those from the blank were mostly more negative than the measured ones. This layer's mean shift is negative from the blank and positive from the stack with no layer, so the calculation doesn't show which way it moves a threshold.", "threshold_shift_of_all_cells_V": {"mean": -0.247, "standard_error": 0.072, "cells": 127, "mean_from_the_stack_with_no_layer": 0.017}, "r2SCAN": {"vacuum_step_hafnia_less_silica_eV": -1.076, "slab_gap_eV": 4.076, "highest_filled_state_shares": {"Si": 0.0, "O": 0.94, "Hf": 0.05, "Gd": 0.01, "Ga": 0.0}, "lowest_empty_state_shares": {"Si": 0.09, "O": 0.37, "Hf": 0.06, "Gd": 0.21, "Ga": 0.26}, "threshold_shift_V": -1.006, "largest_force_left_eV_per_angstrom": 0.864, "dopants": {"Ga": {"effective_coordination_number": 4.08, "oxygen_bond_angstrom": 1.879, "share_of_its_oxygens_on_Si": 0.62, "share_of_its_oxygens_on_Hf": 0.44}, "Gd": {"effective_coordination_number": 4.93, "oxygen_bond_angstrom": 2.278, "share_of_its_oxygens_on_Si": 0.39, "share_of_its_oxygens_on_Hf": 0.61}}, "Si_O_Si_bridges": 39, "oxygens_on_one_Si": 20, "O_O_bonds": 0}, "structure_from_the_learned_potentials": {"cell_angstrom": [10.5, 10.5, 29.0], "elements": "Si Si Si O O Si O Si O O O O O Si O Si O Si O O O Si O O Si O O O O O Si Si Si O Si Si O Si O O O O Si O Si O O O O O Si Si O O O Si Si O O O Si O O Si O O O O O O O O Hf O O O Hf O O O O O O O O O O O Hf Hf O O O O Hf O Hf Hf Hf Hf Hf O O O O Hf O Hf O Hf Hf O O O O Hf O O Hf O Hf Hf Hf O O Hf Hf O Hf Hf O O O O Hf O O O O O O O O O Gd O Ga O Ga Gd O O Ga O O O Gd Gd O Ga O O O O", "tags": "10000010011110101010001000001111110011000001101000111111111011110110100012221221221222211111122111212121121212221121112221122111221221211122122111111111111111111111", "positions_angstrom": [[3.33, 5.52, 11.66], [4.351, 6.326, 8.909], [2.448, 8.462, 8.06], [2.838, 4.144, 6.22], [7.627, 9.33, 5.362], [5.653, 1.527, 7.809], [5.081, 0.841, 9.149], [7.677, 0.293, 6.057], [6.146, 0.677, 6.49], [0.384, 4.62, 13.244], [3.526, 4.514, 15.837], [4.54, 5.968, 10.572], [3.307, 6.921, 12.53], [7.079, 5.138, 6.162], [7.878, 9.869, 11.585], [1.261, 4.443, 6.47], [1.049, 6.596, 14.761], [0.442, 7.311, 6.411], [5.02, 9.13, 10.578], [1.574, 8.473, 6.677], [0.241, 3.421, 5.669], [9.214, 2.897, 5.985], [8.916, 5.876, 14.409], [8.537, 1.519, 5.326], [8.112, 7.9, 5.992], [5.745, 7.101, 8.751], [7.882, 7.853, 7.613], [10.353, 6.924, 7.862], [0.044, 3.534, 10.487], [0.173, 10.31, 11.36], [0.012, 7.544, 9.354], [9.202, 10.059, 10.647], [8.352, 7.342, 13.859], [0.06, 6.145, 10.156], [7.291, 6.694, 8.602], [4.309, 4.074, 6.899], [7.192, 7.231, 12.648], [6.545, 7.103, 16.183], [3.362, 9.729, 8.408], [4.557, 2.524, 7.211], [8.149, 4.062, 5.601], [8.451, 0.153, 7.474], [8.473, 1.536, 8.343], [9.436, 8.655, 9.83], [4.135, 10.203, 9.764], [7.405, 5.312, 7.754], [1.455, 8.316, 9.353], [3.285, 7.091, 7.974], [7.002, 2.208, 8.413], [9.685, 7.836, 5.558], [0.49, 10.461, 16.532], [0.008, 5.4, 14.579], [7.796, 6.337, 10.066], [9.896, 2.089, 13.501], [1.794, 1.34, 12.692], [3.526, 8.369, 13.267], [1.735, 0.044, 11.726], [8.986, 0.938, 9.775], [9.624, 8.229, 13.465], [4.376, 4.826, 8.333], [0.877, 1.617, 14.059], [3.785, 4.352, 12.665], [2.98, 8.417, 14.781], [0.818, 4.737, 9.749], [0.984, 4.418, 8.089], [2.895, 0.293, 10.644], [1.9, 0.076, 17.401], [9.368, 2.627, 7.583], [5.324, 8.155, 16.308], [7.318, 6.586, 5.428], [1.026, 5.926, 5.832], [5.529, 4.662, 5.973], [1.1, 10.139, 19.508], [3.76, 6.527, 21.852], [6.247, 1.28, 23.611], [3.76, 10.026, 21.853], [6.22, 3.07, 19.575], [6.289, 6.527, 21.654], [1.042, 6.523, 21.675], [0.248, 4.776, 19.955], [6.246, 4.778, 23.608], [3.448, 1.273, 23.671], [1.782, 2.719, 14.782], [8.687, 8.274, 23.674], [1.002, 4.773, 23.631], [6.247, 8.283, 23.604], [9.016, 3.02, 21.859], [7.331, 0.98, 15.656], [6.225, 10.073, 19.392], [3.566, 1.531, 17.878], [7.547, 4.712, 19.115], [2.167, 8.389, 19.348], [9.79, 2.916, 18.336], [6.289, 10.034, 21.65], [2.299, 6.524, 23.254], [7.429, 6.97, 17.568], [0.93, 6.678, 19.454], [0.903, 2.831, 19.559], [10.134, 1.272, 22.154], [0.894, 8.515, 14.414], [7.54, 10.025, 23.239], [2.35, 1.266, 19.579], [1.044, 10.025, 21.673], [5.072, 3.123, 17.864], [5.211, 4.8, 20.135], [2.298, 3.022, 23.254], [7.552, 8.299, 19.776], [10.131, 4.771, 22.157], [10.242, 8.361, 19.975], [7.54, 6.524, 23.241], [2.298, 10.024, 23.255], [9.016, 10.022, 21.857], [2.146, 3.181, 17.925], [7.519, 7.924, 15.13], [6.291, 3.023, 21.651], [8.445, 1.322, 17.354], [4.942, 6.172, 18.046], [10.01, 10.211, 18.1], [7.539, 3.021, 23.24], [3.447, 8.274, 23.67], [4.878, 4.776, 22.135], [6.326, 6.498, 19.501], [8.872, 8.407, 18.329], [1.044, 3.018, 21.672], [3.762, 3.025, 21.855], [9.052, 4.616, 17.754], [3.749, 3.122, 14.384], [1.031, 0.126, 14.794], [4.877, 8.278, 22.133], [4.879, 1.276, 22.134], [5.058, 8.25, 19.793], [1.003, 8.275, 23.631], [8.686, 4.771, 23.672], [8.01, 3.361, 16.582], [10.132, 8.274, 22.156], [7.435, 1.484, 19.14], [7.454, 9.867, 17.72], [2.132, 6.137, 17.9], [1.003, 1.276, 23.631], [8.689, 1.27, 23.673], [10.363, 1.211, 20.141], [9.017, 6.524, 21.862], [3.446, 4.776, 23.669], [0.127, 8.863, 16.213], [6.768, 5.33, 11.545], [4.731, 10.274, 17.891], [5.045, 4.732, 16.909], [0.119, 4.66, 16.087], [9.887, 3.52, 12.183], [7.707, 2.798, 14.461], [10.101, 1.291, 16.235], [5.046, 1.334, 19.964], [1.896, 4.642, 16.811], [2.189, 9.194, 12.582], [5.02, 9.068, 13.251], [9.862, 6.563, 18.166], [3.698, 7.955, 17.862], [5.536, 10.302, 15.726], [4.009, 1.479, 15.862], [6.34, 8.922, 11.87], [5.641, 2.775, 14.051], [8.071, 3.881, 12.377], [2.244, 5.044, 10.545], [6.194, 5.578, 15.713]]}, "structure_after_r2SCAN": {"cell_angstrom": [10.5, 10.5, 29.0], "elements": "Si Si Si O O Si O Si O O O O O Si O Si O Si O O O Si O O Si O O O O O Si Si Si O Si Si O Si O O O O Si O Si O O O O O Si Si O O O Si Si O O O Si O O Si O O O O O O O O Hf O O O Hf O O O O O O O O O O O Hf Hf O O O O Hf O Hf Hf Hf Hf Hf O O O O Hf O Hf O Hf Hf O O O O Hf O O Hf O Hf Hf Hf O O Hf Hf O Hf Hf O O O O Hf O O O O O O O O O Gd O Ga O Ga Gd O O Ga O O O Gd Gd O Ga O O O O", "tags": "10000010011110101010001000001111110011000001101000111111111011110110100012221221221222211111122111212121121212221121112221122111221221211122122111111111111111111111", "positions_angstrom": [[3.236, 5.546, 11.616], [4.351, 6.326, 8.909], [2.448, 8.462, 8.06], [2.838, 4.144, 6.22], [7.627, 9.33, 5.362], [5.653, 1.527, 7.809], [5.044, 0.899, 9.157], [7.677, 0.293, 6.057], [6.146, 0.677, 6.49], [0.106, 4.571, 12.907], [3.183, 4.46, 15.288], [4.441, 6.035, 10.547], [3.206, 6.952, 12.492], [7.079, 5.138, 6.162], [7.772, 10.01, 11.499], [1.261, 4.443, 6.47], [0.75, 6.603, 14.286], [0.442, 7.311, 6.411], [4.869, 9.194, 10.552], [1.574, 8.473, 6.677], [0.241, 3.421, 5.669], [9.214, 2.897, 5.985], [8.61, 5.947, 13.864], [8.537, 1.519, 5.326], [8.112, 7.9, 5.992], [5.745, 7.101, 8.751], [7.882, 7.853, 7.613], [10.353, 6.924, 7.862], [-0.059, 3.497, 10.308], [0.126, 10.48, 11.459], [-0.006, 7.568, 9.361], [9.187, 10.137, 10.683], [8.146, 7.492, 13.559], [0.01, 6.166, 10.156], [7.291, 6.694, 8.602], [4.309, 4.074, 6.899], [6.934, 7.441, 12.434], [6.224, 7.208, 15.744], [3.362, 9.729, 8.408], [4.557, 2.524, 7.211], [8.149, 4.062, 5.601], [8.451, 0.153, 7.474], [8.473, 1.536, 8.343], [9.475, 8.724, 9.884], [4.033, 10.315, 9.758], [7.405, 5.312, 7.754], [1.455, 8.311, 9.349], [3.285, 7.091, 7.974], [7.002, 2.208, 8.413], [9.685, 7.836, 5.558], [0.221, 10.411, 16.116], [-0.329, 5.427, 14.162], [7.841, 6.363, 10.047], [9.605, 2.041, 13.221], [1.785, 1.558, 12.796], [3.398, 8.411, 13.21], [1.697, 0.258, 11.773], [9.018, 0.987, 9.766], [9.406, 8.361, 13.112], [4.376, 4.826, 8.333], [0.432, 1.698, 14.139], [3.742, 4.324, 12.514], [2.731, 8.392, 14.696], [0.746, 4.749, 9.713], [0.984, 4.418, 8.089], [2.817, 0.494, 10.624], [1.581, 0.031, 17.041], [9.368, 2.627, 7.583], [5.09, 8.33, 15.824], [7.318, 6.586, 5.428], [1.026, 5.926, 5.832], [5.529, 4.662, 5.973], [0.708, 10.169, 19.022], [3.286, 6.628, 21.285], [5.774, 1.382, 23.044], [3.286, 10.127, 21.287], [5.844, 3.224, 19.018], [5.816, 6.628, 21.088], [0.569, 6.624, 21.108], [-0.268, 4.838, 19.331], [5.773, 4.879, 23.042], [2.974, 1.374, 23.105], [1.35, 2.9, 14.748], [8.213, 8.376, 23.108], [0.528, 4.874, 23.065], [5.774, 8.384, 23.038], [8.543, 3.121, 21.293], [7.249, 0.98, 15.235], [5.815, 10.13, 18.876], [3.246, 1.595, 17.591], [7.162, 4.794, 18.684], [1.742, 8.407, 18.787], [9.48, 2.944, 17.777], [5.815, 10.135, 21.084], [1.825, 6.625, 22.688], [6.993, 6.998, 17.18], [0.529, 6.739, 18.863], [0.513, 2.875, 19.051], [9.661, 1.373, 21.588], [0.664, 8.522, 14.048], [7.066, 10.126, 22.672], [1.924, 1.297, 19.176], [0.57, 10.126, 21.107], [4.732, 3.223, 17.326], [4.745, 4.905, 19.563], [1.825, 3.123, 22.688], [7.122, 8.396, 19.285], [9.658, 4.872, 21.59], [9.82, 8.46, 19.424], [7.066, 6.626, 22.675], [1.825, 10.125, 22.688], [8.543, 10.124, 21.291], [1.843, 3.22, 17.547], [7.42, 8.007, 14.905], [5.818, 3.124, 21.085], [8.177, 1.421, 16.974], [4.494, 6.304, 17.441], [9.637, 10.3, 17.536], [7.066, 3.122, 22.674], [2.973, 8.375, 23.104], [4.404, 4.877, 21.569], [5.802, 6.629, 18.971], [8.428, 8.475, 17.84], [0.57, 3.119, 21.106], [3.289, 3.126, 21.289], [8.708, 4.709, 17.388], [3.304, 2.839, 13.98], [0.848, 0.084, 14.487], [4.404, 8.379, 21.566], [4.406, 1.377, 21.568], [4.631, 8.341, 19.295], [0.529, 8.376, 23.065], [8.212, 4.872, 23.106], [7.611, 3.432, 16.217], [9.659, 8.375, 21.59], [7.029, 1.599, 18.617], [7.1, 9.971, 17.275], [1.669, 6.097, 17.335], [0.53, 1.377, 23.065], [8.216, 1.372, 23.107], [9.92, 1.266, 19.578], [8.543, 6.625, 21.296], [2.972, 4.877, 23.103], [-0.127, 8.804, 15.838], [6.619, 5.444, 11.468], [4.375, 10.332, 17.427], [4.638, 4.838, 16.345], [-0.339, 4.76, 15.676], [9.622, 3.395, 11.918], [7.264, 2.809, 14.095], [9.935, 1.333, 15.704], [4.595, 1.471, 19.39], [1.53, 4.513, 16.24], [2.149, 9.303, 12.479], [4.837, 9.203, 13.187], [9.436, 6.668, 17.637], [3.17, 8.064, 17.078], [5.252, 10.558, 15.267], [3.504, 1.492, 15.562], [6.208, 9.09, 11.789], [5.199, 2.202, 13.727], [7.787, 3.745, 12.036], [2.163, 5.056, 10.508], [5.845, 5.716, 15.158]]}, "run_times": ["melt and quench of 2 cells with the learned potential PET-MAD, 64 runs (164 atoms): 2,057 to 6,006 s each on 4 vCPUs (AMD EPYC, Intel Xeon).", "r²SCAN relaxation in VASP, 128 runs (164 atoms): 803 to 10,857 s each on 16 vCPUs (AMD EPYC, Intel Xeon).", "HSE06 single point in VASP, 4 runs (164 atoms): 1,574 to 2,315 s each on 16 vCPUs (AMD EPYC, Intel Xeon)."]}